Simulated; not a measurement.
{"formula": "Y3WAl3Ge2", "space_group": "P-62m", "property": "a calculation that gave no result", "of": {"calculation": "magnetocrystalline anisotropy", "settings": {"functional": "r2SCAN", "self-consistent": false}}, "method": {"name": "magnetocrystalline anisotropy, for the crystal as relaxed in r²SCAN", "program": "dft"}, "notes": ["The remaining notes are on the crystal's structure and ground state.", "The magnetic orders were compared without spin–orbit coupling, which is strong on W, and can change which is lowest.", "r²SCAN can give a metal moments that are too large, or that the real one lacks, and can choose the wrong order."], "caution": "The crystal's structure or ground state is in some doubt; see the notes after the results.", "structure": {"cell": {"a": 7.003, "c": 4.319}, "sites": [["Y", "3f", 0.4279, 0, 0], ["W", "1a", 0, 0, 0], ["Al", "3g", 0.7666, 0, 0.5], ["Ge", "2d", "1/3", "2/3", 0.5]], "relaxed_in": "r²SCAN", "starting_structure": "a calculated one from the Alexandria database"}, "ground_state": {"method": "r²SCAN", "program": "dft", "energy_above_hull_meV_per_atom": 87, "magnetic_order": "antiferromagnetic", "kind_of_order_is_decided_in_this_method": false}, "notes_on_the_results": {"notes": ["The anisotropy is not settled, since the spins' response to spin–orbit coupling could not be solved.", "The remaining notes are on the crystal's structure and ground state.", "The magnetic order is undecided, since the lowest states are too close to rank with confidence."]}, "run_times": {"this_calculation": ["r²SCAN single point with force-theorem magnetic anisotropy, stopped by an error (18 atoms, 150 k-points, spin-polarised): 3.3 min on 16 vCPUs (Intel Xeon)."]}}